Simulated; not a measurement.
{"formula": "Ac4N2Se2S", "space_group": "C2/m", "property": "spin–orbit splittings at the band edges", "method": {"name": "r²SCAN with spin–orbit coupling", "program": "dft", "known_error": "In our tests on 11 semiconductors with no atom heavier than tellurium, r²SCAN's split-off energies were typically 5% under the measured ones (in Carrier and Wei, arXiv:cond-mat/0403409), while its gaps are usually too narrow, and its spin splittings have had only one test against measurement (Sakano et al., arXiv:1205.3005)."}, "notes": ["The bands, and so the gap, were made self-consistent with spin–orbit coupling, with no atom moved.", "The crystal has an inversion, which with time reversal keeps every level twofold, so no band's spins are split.", "Coordinates of k are in the reciprocal axes of the conventional cell.", "The remaining notes are on the crystal's structure and ground state.", "The gap in r²SCAN+rVV10 is typically 20 to 30% too narrow, by our tests."], "structure": {"cell": {"a": 16.003, "b": 4.195, "c": 7.639, "beta": 109.54}, "sites": [["Ac", "4i", 0.2135, 0, 0.1744], ["Ac", "4i", 0.4657, 0, 0.2453], ["N", "4i", 0.3282, 0, 0.0167], ["Se", "4i", 0.1259, 0, 0.5371], ["S", "2a", 0, 0, 0]], "relaxed_in": "r²SCAN+rVV10", "starting_structure": "a calculated one from the Alexandria database"}, "values": {"r²SCAN_gap_without_the_coupling_eV": 1.28, "r²SCAN_gap_with_the_coupling_eV": 1.26, "valence_top_at": "Γ", "conduction_bottom_at": "zone-boundary point k = (1, 0, 0)", "valence_spin_splitting_meV": 0, "valence_spin_splitting_coefficient_α_eV_Å": 0, "conduction_spin_splitting_meV": 0, "conduction_spin_splitting_coefficient_α_eV_Å": 0}, "ground_state": {"method": "r²SCAN+rVV10", "program": "dft", "energy_above_hull_meV_per_atom": 17, "magnetic_order": "none"}, "notes_on_the_results": {"notes": ["Without the coupling, neither edge is a threefold level that lies clear of the other bands, so no split-off energy is given."]}, "run_times": {"this_property": ["r²SCAN single point, 2 runs (9 atoms): 15 s (36 k-points) and 49 s (160 k-points) on 4 vCPUs (Intel Xeon).", "r²SCAN single point with band energies, 2 runs (9 atoms, 36 k-points): 19 s (bands at 10 k-points) and 35 s (bands at 88 k-points) on 4 vCPUs (Intel Xeon).", "r²SCAN+SOC single point with band energies (9 atoms, 36 k-points, with a search for the band edges over many further k-points): 6.9 min on 16 vCPUs (Intel Xeon).", "Together these used 2.0 vCPU-hours."]}}